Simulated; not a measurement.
{"series": "Ions by the loss of OH from MF3(OH), in the gas", "what_changes": "the central atom, M", "about": "These values are gathered from the members' own records, and the series may have further members that aren't given here. A pair of members is compared in the methods that have both. The methods disagree on it if two put it in opposite orders, each by more than any stated margin, and it's otherwise too close to tell if one is within that margin. Signs are counted likewise. A percentage is null where the mean size is within the margin. Agreement between methods doesn't show that they're right.", "quantities": [{"quantity": "the threshold at 0 K of dissociative attachment, with the electron on what is lost, in eV", "methods_and_checks": ["A threshold is the least energy that an electron has to bring for the parts at rest, with no barrier or resonance calculated, and a negative one means that the step gives out energy. Single points in PySCF, in a triple-zeta basis with diffuse functions (quadruple zeta for CCSD(T)), on ωB97X-D3(BJ) structures, with a shared spin–orbit shift and, unless the value is vertical, zero-point energy. A member may never have been made. Each ion has the lowest form that any start reached. Other isomers weren't searched for, and may lie lower. Thresholds of attachment aren't checked against measurements."], "members": [{"member": "e⁻ + TiF3(OH) → TiF3 + OH⁻", "ωB97M-V": 2.72, "PBE0-D3(BJ)": 2.88, "r²SCAN-D4": 3.15, "B2GP-PLYP-D3(BJ)": 2.86, "CCSD(T)": 2.88}, {"member": "e⁻ + ZrF3(OH) → ZrF3 + OH⁻", "ωB97M-V": 3.83, "PBE0-D3(BJ)": 3.81, "r²SCAN-D4": 3.8, "B2GP-PLYP-D3(BJ)": 3.82, "CCSD(T)": 3.81}, {"member": "e⁻ + HfF3(OH) → HfF3 + OH⁻", "ωB97M-V": 4.1, "PBE0-D3(BJ)": 4.04, "r²SCAN-D4": 4.04, "B2GP-PLYP-D3(BJ)": 4.06, "CCSD(T)": 4.04}, {"member": "e⁻ + TaF3(OH) → TaF3 + OH⁻", "ωB97M-V": 2.95, "PBE0-D3(BJ)": 3.17, "r²SCAN-D4": 3.31, "B2GP-PLYP-D3(BJ)": 3.01, "CCSD(T)": 2.86}, {"member": "e⁻ + WF3(OH) → WF3 + OH⁻", "note": "The doublet of WF3 lies too close to its quartet to be sure of its spin.", "ωB97M-V": 2.92, "PBE0-D3(BJ)": 2.79, "r²SCAN-D4": 2.99, "B2GP-PLYP-D3(BJ)": 2.92, "CCSD(T)": 2.82}, {"member": "e⁻ + RuF3(OH) → RuF3 + OH⁻", "note": "The singlet of RuF3(OH) lies too close to its quintet to be sure of its spin.", "ωB97M-V": 0.82, "PBE0-D3(BJ)": 1.15, "r²SCAN-D4": 1.52, "B2GP-PLYP-D3(BJ)": 1.02, "CCSD(T)": 1.01}, {"member": "e⁻ + IrF3(OH) → IrF3 + OH⁻", "ωB97M-V": 1.43, "PBE0-D3(BJ)": 1.69, "r²SCAN-D4": 1.96, "B2GP-PLYP-D3(BJ)": 1.51, "CCSD(T)": 1.44}, {"member": "e⁻ + SiF3(OH) → SiF3 + OH⁻", "ωB97M-V": 4.26, "PBE0-D3(BJ)": 4.12, "r²SCAN-D4": 4.09, "B2GP-PLYP-D3(BJ)": 4.15, "CCSD(T)": 4.22}, {"member": "e⁻ + GeF3(OH) → GeF3 + OH⁻", "ωB97M-V": 2.63, "PBE0-D3(BJ)": 2.66, "r²SCAN-D4": 2.6, "B2GP-PLYP-D3(BJ)": 2.69, "CCSD(T)": 2.79}, {"member": "e⁻ + SnF3(OH) → SnF3 + OH⁻", "ωB97M-V": 1.9, "PBE0-D3(BJ)": 1.9, "r²SCAN-D4": 1.85, "B2GP-PLYP-D3(BJ)": 1.88, "CCSD(T)": 2.0}], "agreement": {"margin": 0.05, "all methods": {"on_each_member's_sign": {"agree": 10, "disagree": 0}, "on_each_pair's_order": {"agree": 39, "disagree": 2, "too_close_to_tell": 4}}, "PBE0-D3(BJ) against ωB97M-V": {"on_each_member's_sign": {"agree": 10, "disagree": 0}, "on_each_pair's_order": {"agree": 43, "disagree": 1, "too_close_to_tell": 1}, "mean_difference": 0.065, "mean_absolute_difference_as_percent_of_the_mean_size": 4.9, "mean_absolute_difference_in_changes_between_members_as_percent_of_their_mean_size": 14.8}, "r²SCAN-D4 against ωB97M-V": {"on_each_member's_sign": {"agree": 10, "disagree": 0}, "on_each_pair's_order": {"agree": 41, "disagree": 2, "too_close_to_tell": 2}, "mean_difference": 0.175, "mean_absolute_difference_as_percent_of_the_mean_size": 8.8, "mean_absolute_difference_in_changes_between_members_as_percent_of_their_mean_size": 25.9}, "B2GP-PLYP-D3(BJ) against ωB97M-V": {"on_each_member's_sign": {"agree": 10, "disagree": 0}, "on_each_pair's_order": {"agree": 44, "disagree": 0, "too_close_to_tell": 1}, "mean_difference": 0.036, "mean_absolute_difference_as_percent_of_the_mean_size": 2.6, "mean_absolute_difference_in_changes_between_members_as_percent_of_their_mean_size": 8.0}, "CCSD(T) against ωB97M-V": {"on_each_member's_sign": {"agree": 10, "disagree": 0}, "on_each_pair's_order": {"agree": 41, "disagree": 1, "too_close_to_tell": 3}, "mean_difference": 0.031, "mean_absolute_difference_as_percent_of_the_mean_size": 3.4, "mean_absolute_difference_in_changes_between_members_as_percent_of_their_mean_size": 9.8}}}, {"quantity": "the threshold at 0 K of dissociative ionisation, in eV", "methods_and_checks": ["A threshold is the least energy that an electron has to bring for the parts at rest, with no barrier or resonance calculated, and a negative one means that the step gives out energy. Single points in PySCF, in a triple-zeta basis with diffuse functions (quadruple zeta for CCSD(T)), on ωB97X-D3(BJ) structures, with a shared spin–orbit shift and, unless the value is vertical, zero-point energy. A member may never have been made. Each ion has the lowest form that any start reached. Other isomers weren't searched for, and may lie lower. The check that follows covers only the members that are marked as within it. On 16 measured thresholds of dissociative ionisation (of halomethanes, three hydrides and three carbonyls), ωB97M-V is off by a mean of 0.25 eV (2.1%), which passes the limit of 3% that was set beforehand, as do its trends."], "members": [{"member": "e⁻ + TiF3(OH) → TiF3⁺ + OH + 2 e⁻", "ωB97M-V": 13.9, "PBE0-D3(BJ)": 13.82, "r²SCAN-D4": 13.81, "B2GP-PLYP-D3(BJ)": 13.95, "CCSD(T)": 14.06}, {"member": "e⁻ + ZrF3(OH) → ZrF3⁺ + OH + 2 e⁻", "ωB97M-V": 13.42, "PBE0-D3(BJ)": 13.3, "r²SCAN-D4": 13.27, "B2GP-PLYP-D3(BJ)": 13.5, "CCSD(T)": 13.53}, {"member": "e⁻ + HfF3(OH) → HfF3⁺ + OH + 2 e⁻", "ωB97M-V": 13.8, "PBE0-D3(BJ)": 13.67, "r²SCAN-D4": 13.7, "B2GP-PLYP-D3(BJ)": 13.85, "CCSD(T)": 13.85}, {"member": "e⁻ + TaF3(OH) → TaF3⁺ + OH + 2 e⁻", "ωB97M-V": 12.94, "PBE0-D3(BJ)": 12.85, "r²SCAN-D4": 12.9, "B2GP-PLYP-D3(BJ)": 12.93, "CCSD(T)": 12.91}, {"member": "e⁻ + WF3(OH) → WF3⁺ + OH + 2 e⁻", "note": "The methods disagree on the spin of WF3⁺: the triplet is lower in PBE0-D3(BJ) and B2GP-PLYP-D3(BJ), by up to 0.09 eV. The relaxed WF3⁺ is taken as the singlet in every method. In ωB97M-V, WF3⁺ is a mixture of spins (⟨S²⟩ is 0.47, against 0.00 for a pure singlet), and no energy is corrected for that.", "ωB97M-V": 13.0, "PBE0-D3(BJ)": 12.88, "r²SCAN-D4": 12.88, "B2GP-PLYP-D3(BJ)": 13.08, "CCSD(T)": 13.11}, {"member": "e⁻ + RuF3(OH) → RuF3⁺ + OH + 2 e⁻", "note": "The methods disagree on the spin of RuF3⁺: the quintet is lower in PBE0-D3(BJ) and r²SCAN-D4, by up to 0.10 eV. The relaxed RuF3⁺ is taken as the triplet in every method. The singlet of RuF3(OH) lies too close to its quintet to be sure of its spin.", "ωB97M-V": 13.24, "PBE0-D3(BJ)": 13.33, "r²SCAN-D4": 13.47, "B2GP-PLYP-D3(BJ)": 13.34, "CCSD(T)": 13.49}, {"member": "e⁻ + IrF3(OH) → IrF3⁺ + OH + 2 e⁻", "note": "The methods disagree on the spin of IrF3⁺: the quartet is lower in PBE0-D3(BJ) and r²SCAN-D4, by up to 0.18 eV. The relaxed IrF3⁺ is taken as the doublet in every method. The spin–orbit shift, which is only rough for a transition metal's ions, is 0.40 eV for this value.", "ωB97M-V": 13.97, "PBE0-D3(BJ)": 14.01, "r²SCAN-D4": 14.21, "B2GP-PLYP-D3(BJ)": 13.99, "CCSD(T)": 14.05}, {"member": "e⁻ + SiF3(OH) → SiF3⁺ + OH + 2 e⁻", "ωB97M-V": 14.97, "PBE0-D3(BJ)": 14.94, "r²SCAN-D4": 14.94, "B2GP-PLYP-D3(BJ)": 14.99, "CCSD(T)": 15.08}, {"member": "e⁻ + GeF3(OH) → GeF3⁺ + OH + 2 e⁻", "ωB97M-V": 14.46, "PBE0-D3(BJ)": 14.39, "r²SCAN-D4": 14.42, "B2GP-PLYP-D3(BJ)": 14.5, "CCSD(T)": 14.59}, {"member": "e⁻ + SnF3(OH) → SnF3⁺ + OH + 2 e⁻", "ωB97M-V": 13.75, "PBE0-D3(BJ)": 13.64, "r²SCAN-D4": 13.67, "B2GP-PLYP-D3(BJ)": 13.78, "CCSD(T)": 13.87}], "agreement": {"margin": 0.05, "all methods": {"on_each_member's_sign": {"agree": 10, "disagree": 0}, "on_each_pair's_order": {"agree": 41, "disagree": 1, "too_close_to_tell": 3}}, "PBE0-D3(BJ) against ωB97M-V": {"on_each_member's_sign": {"agree": 10, "disagree": 0}, "on_each_pair's_order": {"agree": 42, "disagree": 0, "too_close_to_tell": 3}, "mean_difference": -0.062, "mean_absolute_difference_as_percent_of_the_mean_size": 0.6, "mean_absolute_difference_in_changes_between_members_as_percent_of_their_mean_size": 10.9}, "r²SCAN-D4 against ωB97M-V": {"on_each_member's_sign": {"agree": 10, "disagree": 0}, "on_each_pair's_order": {"agree": 42, "disagree": 1, "too_close_to_tell": 2}, "mean_difference": -0.018, "mean_absolute_difference_as_percent_of_the_mean_size": 0.8, "mean_absolute_difference_in_changes_between_members_as_percent_of_their_mean_size": 19.3}, "B2GP-PLYP-D3(BJ) against ωB97M-V": {"on_each_member's_sign": {"agree": 10, "disagree": 0}, "on_each_pair's_order": {"agree": 43, "disagree": 0, "too_close_to_tell": 2}, "mean_difference": 0.046, "mean_absolute_difference_as_percent_of_the_mean_size": 0.3, "mean_absolute_difference_in_changes_between_members_as_percent_of_their_mean_size": 5.3}, "CCSD(T) against ωB97M-V": {"on_each_member's_sign": {"agree": 10, "disagree": 0}, "on_each_pair's_order": {"agree": 42, "disagree": 0, "too_close_to_tell": 3}, "mean_difference": 0.109, "mean_absolute_difference_as_percent_of_the_mean_size": 0.8, "mean_absolute_difference_in_changes_between_members_as_percent_of_their_mean_size": 10.6}}}, {"quantity": "the threshold at 0 K of dissociative attachment, with the electron on what remains, in eV", "methods_and_checks": ["A threshold is the least energy that an electron has to bring for the parts at rest, with no barrier or resonance calculated, and a negative one means that the step gives out energy. Single points in PySCF, in a triple-zeta basis with diffuse functions (quadruple zeta for CCSD(T)), on ωB97X-D3(BJ) structures, with a shared spin–orbit shift and, unless the value is vertical, zero-point energy. A member may never have been made. Each ion has the lowest form that any start reached. Other isomers weren't searched for, and may lie lower. Thresholds of attachment aren't checked against measurements."], "members": [{"member": "e⁻ + TiF3(OH) → TiF3⁻ + OH", "note": "In the reference determinant of CCSD(T), TiF3⁻ is a mixture of spins (⟨S²⟩ is 0.57, against 0.00 for a pure singlet), which makes CCSD(T) less sure.", "ωB97M-V": 3.36, "PBE0-D3(BJ)": 3.56, "r²SCAN-D4": 3.91, "B2GP-PLYP-D3(BJ)": 3.68, "CCSD(T)": 3.68}, {"member": "e⁻ + ZrF3(OH) → ZrF3⁻ + OH", "ωB97M-V": 4.52, "PBE0-D3(BJ)": 4.49, "r²SCAN-D4": 4.59, "B2GP-PLYP-D3(BJ)": 4.54, "CCSD(T)": 4.47}, {"member": "e⁻ + HfF3(OH) → HfF3⁻ + OH", "ωB97M-V": 4.56, "PBE0-D3(BJ)": 4.49, "r²SCAN-D4": 4.64, "B2GP-PLYP-D3(BJ)": 4.57, "CCSD(T)": 4.49}, {"member": "e⁻ + TaF3(OH) → TaF3⁻ + OH", "ωB97M-V": 3.96, "PBE0-D3(BJ)": 4.0, "r²SCAN-D4": 4.16, "B2GP-PLYP-D3(BJ)": 4.01, "CCSD(T)": 3.88}, {"member": "e⁻ + WF3(OH) → WF3⁻ + OH", "ωB97M-V": 3.37, "PBE0-D3(BJ)": 3.27, "r²SCAN-D4": 3.49, "B2GP-PLYP-D3(BJ)": 3.4, "CCSD(T)": 3.29}, {"member": "e⁻ + RuF3(OH) → RuF3⁻ + OH", "note": "The singlet of RuF3(OH) lies too close to its quintet to be sure of its spin.", "ωB97M-V": -0.47, "PBE0-D3(BJ)": -0.06, "r²SCAN-D4": 0.46, "B2GP-PLYP-D3(BJ)": -0.27, "CCSD(T)": -0.32}, {"member": "e⁻ + IrF3(OH) → IrF3⁻ + OH", "note": "The doublet of IrF3⁻ lies too close to its quartet to be sure of its spin.", "ωB97M-V": 0.19, "PBE0-D3(BJ)": 0.44, "r²SCAN-D4": 0.81, "B2GP-PLYP-D3(BJ)": 0.3, "CCSD(T)": 0.21}, {"member": "e⁻ + SiF3(OH) → SiF3⁻ + OH", "ωB97M-V": 3.42, "PBE0-D3(BJ)": 3.41, "r²SCAN-D4": 3.54, "B2GP-PLYP-D3(BJ)": 3.58, "CCSD(T)": 3.62}, {"member": "e⁻ + GeF3(OH) → GeF3⁻ + OH", "ωB97M-V": 0.53, "PBE0-D3(BJ)": 0.58, "r²SCAN-D4": 0.6, "B2GP-PLYP-D3(BJ)": 0.69, "CCSD(T)": 0.8}, {"member": "e⁻ + SnF3(OH) → SnF3⁻ + OH", "ωB97M-V": -0.54, "PBE0-D3(BJ)": -0.55, "r²SCAN-D4": -0.51, "B2GP-PLYP-D3(BJ)": -0.57, "CCSD(T)": -0.41}], "agreement": {"margin": 0.05, "all methods": {"on_each_member's_sign": {"agree": 9, "disagree": 1}, "on_each_pair's_order": {"agree": 40, "disagree": 2, "too_close_to_tell": 3}}, "PBE0-D3(BJ) against ωB97M-V": {"on_each_member's_sign": {"agree": 10, "disagree": 0}, "on_each_pair's_order": {"agree": 41, "disagree": 1, "too_close_to_tell": 3}, "mean_difference": 0.073, "mean_absolute_difference_as_percent_of_the_mean_size": 4.7, "mean_absolute_difference_in_changes_between_members_as_percent_of_their_mean_size": 7.6}, "r²SCAN-D4 against ωB97M-V": {"on_each_member's_sign": {"agree": 9, "disagree": 1}, "on_each_pair's_order": {"agree": 40, "disagree": 2, "too_close_to_tell": 3}, "mean_difference": 0.279, "mean_absolute_difference_as_percent_of_the_mean_size": 11.2, "mean_absolute_difference_in_changes_between_members_as_percent_of_their_mean_size": 13.6}, "B2GP-PLYP-D3(BJ) against ωB97M-V": {"on_each_member's_sign": {"agree": 10, "disagree": 0}, "on_each_pair's_order": {"agree": 41, "disagree": 1, "too_close_to_tell": 3}, "mean_difference": 0.103, "mean_absolute_difference_as_percent_of_the_mean_size": 4.4, "mean_absolute_difference_in_changes_between_members_as_percent_of_their_mean_size": 5.2}, "CCSD(T) against ωB97M-V": {"on_each_member's_sign": {"agree": 10, "disagree": 0}, "on_each_pair's_order": {"agree": 41, "disagree": 1, "too_close_to_tell": 3}, "mean_difference": 0.081, "mean_absolute_difference_as_percent_of_the_mean_size": 5.5, "mean_absolute_difference_in_changes_between_members_as_percent_of_their_mean_size": 7.5}}}]}